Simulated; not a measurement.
{"formula": "In2Te3", "space_group": "Cc", "property": "relaxed structure and formation energy", "method": {"name": "r²SCAN+rVV10", "program": "dft", "known_error": "On compounds with a large volume per atom in our tests, it missed measured formation enthalpies by 0.06 eV per atom and volumes by 1.7% on average. Its competing phases and elements may have used any of our builds. Put on one zero, their energies agreed within 0.13 meV per atom in nine of ten, but about one magnetic run in fifty ended in another state."}, "notes": ["A learned potential took the relaxation's first steps, and DFT finished it. No distortion of lower symmetry was looked for, except any that an order of spins or orbitals brings, so the crystal may be unstable against one.", "The values with spin–orbit coupling rest on a further run, with no atom moved. All the others leave it out.", "The hull is built from a list of measured and predicted phases of these elements, in the same method. Most of those were relaxed by a learned potential and then loosely by DFT, which in a few left the potential's cell as it was.", "A label such as In1 counts that element's sites, in the structure's order.", "The formation energy is relative to fcc In and trigonal Te.", "Without spin–orbit coupling, a narrow gap in r²SCAN+rVV10 of a compound of Sb, Te, Hg or Tl can be too wide as well as too narrow.", "With spin–orbit coupling a gap in r²SCAN+rVV10 is usually too narrow, so it needn't be nearer the real one than the gap without."], "structure": {"cell": {"a": 13.137, "b": 7.614, "c": 8.373, "beta": 120.33}, "sites": [["In", "4a", 0, 0.0663, 0], ["In", "4a", 0.1612, 0.4068, 0.4978], ["Te", "4a", 0.0127, 0.4236, 0.1094], ["Te", "4a", 0.2194, 0.0806, 0.6531], ["Te", "4a", 0.3605, 0.3752, 0.1109]], "relaxed_in": "r²SCAN+rVV10", "before_relaxation": {"source": "a calculated one from the Open Quantum Materials Database", "space_group": "Cc", "cell": {"a": 13.241, "b": 7.678, "c": 8.449, "beta": 120.3}, "sites": [["In", "4a", 0, 0.067, 0], ["In", "4a", 0.1621, 0.4077, 0.503], ["Te", "4a", 0.011, 0.4245, 0.1129], ["Te", "4a", 0.2215, 0.08, 0.6598], ["Te", "4a", 0.3602, 0.3698, 0.1098]]}}, "values": {"formation_energy_eV_per_atom": -0.413, "energy_above_hull_meV_per_atom": 7, "cohesive_energy_eV_per_atom": 2.97, "band_gap_eV": 0.87, "gap_is_direct": true, "least_direct_gap_eV": 0.87, "density_g_per_cm3": 5.63, "volume_Å3_per_atom": 36.14, "magnetic_order": "none", "formation_energy_with_spin_orbit_eV_per_atom": -0.409, "band_gap_with_spin_orbit_eV": 0.72, "least_direct_gap_with_spin_orbit_eV": 0.72, "dimensions_of_bonding": 3, "is_polar": true, "nearest_neighbours_Å": {"In–Te": 2.73}, "neighbours": {"In1": "4 Te (1 at 2.73, 1 at 2.84 and 2 at 2.85 Å) [InTe₄ tetrahedron, angles 97 to 121°]", "In2": "4 Te (1 at 2.73, 2 at 2.83 and 1 at 2.86 Å) [InTe₄ tetrahedron, angles 100 to 117°]", "Te1": "3 In (1 at 2.83, 1 at 2.85 and 1 at 2.86 Å)", "Te2": "2 In at 2.73 Å (100° apart)", "Te3": "3 In (1 at 2.83, 1 at 2.84 and 1 at 2.85 Å)"}, "lowest_mixture_of_other_formulas": [{"formula": "In7Te10", "space_group": "R32", "share_of_atoms": 0.907, "formation_energy_eV_per_atom": -0.424, "structure_is_from": "the Materials Project"}, {"formula": "In2Te5", "space_group": "I4/m", "share_of_atoms": 0.093, "formation_energy_eV_per_atom": -0.309, "structure_is_by_analogy": true}], "energy_above_that_mixture_meV_per_atom": 0}, "measured": ["Measured on In2Te3 (sphalerite, high-temperature, F-43m): band gap 1.0 eV (298 K, approximate).", "Measured on In2Te3 (F-43m): band gap 1.2 eV.", "Measured on In2Te3 (F-43m): cohesive energy 2.72 eV per atom (heats of formation).", "Measured on In2Te3 (F-43m): density 5.75 g/cm³.", "Measured on In2Te3 (sphalerite, F-43m): density 5.8 g/cm³ (high-temperature form).", "Measured on In2Te3 (F-43m): density 5.8 g/cm³.", "Measured on In2Te3 (ZnS type, F-43m): formation enthalpy -199 kJ/mol (298 K).", "Measured on In2Te3 (F-43m): formation enthalpy -45.8 kcal/mol (298 K).", "Measured on In2Te3 (cubic, F-43m): formation enthalpy -191 kJ/mol, or -0.396 eV/atom.", "Measured on In2Te3 (F-43m): smallest direct gap 1.14 eV (298 K).", "Measured on In2Te3 (F-43m): volume 35.18 Å³/atom (diffraction)."], "notes_on_the_results": {"notes": ["Through its 4 Te, each In shares corners with 7 In (In–Te–In 98 to 105°).", "The crystal lies 7 meV per atom above another structure of this formula, one from our own calculations in space group Cc too but with its atoms arranged differently. That structure has a formation energy of −0.420 eV per atom and 36.0 Å³ per atom, and is listed with 10 atoms in its primitive cell. On its own mesh of k-points, that structure's gap is 1.0 eV in r²SCAN+rVV10 (a full calculation, which looks between those k-points, may find it up to 1 eV narrower, or closed).", "The relaxed crystal is itself among the listed phases, one from OQMD.", "No moments survive from a start with parallel spins.", "The band gap is direct, at Γ."]}, "run_times": {"relaxation_and_ground_state": ["r²SCAN+rVV10 single point, 2 runs (10 atoms): 10 s (36 k-points) and 16 s (3×3×3 k-mesh, spin-polarised) on 4 vCPUs (AMD EPYC).", "r²SCAN+rVV10 relaxation, 2 runs (10 atoms): 10 s (5×5×5 k-mesh, 2 steps) and 22 s (60 k-points, 7 steps) on 16 vCPUs (AMD EPYC).", "r²SCAN+rVV10 single point with band energies (10 atoms, 64 k-points, bands at 116 k-points): 19 s on 16 vCPUs (AMD EPYC).", "r²SCAN+rVV10 single point with band energies (10 atoms, 64 k-points, bands at 5 k-points): 37 s on 4 vCPUs (Intel Xeon).", "r²SCAN+rVV10+SOC single point with band energies, 2 runs (10 atoms, 36 k-points): 23 s (with a search for the band edges over many further k-points) and 24 s (bands at 11 k-points) on 16 vCPUs (AMD EPYC).", "Together these used 30 vCPU-minutes."]}}